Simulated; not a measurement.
{"formula": "Zr4GeP2", "space_group": "Cmcm", "property": "electric field gradients and quadrupole couplings", "method": {"name": "r²SCAN", "program": "dft", "known_error": "In our tests on 74 crystals, 83 quadrupole couplings of various elements lay typically 10% from the measured ones, and within 25% four times in five, though small ones can be far off."}, "notes": ["The gradients are for atoms at rest. Vzz is the tensor's principal value of largest size. A coupling is the size of eQVzz/h, for the isotope's tabulated quadrupole moment Q (Stone, IAEA, INDC(NDS)-0833, 2021). A site's number counts its element's sites in the structure's order."], "caution": "Some of these results are doubtful; see the notes after them.", "values": {"sites": {"Zr1": {"Vzz_1e21_V_per_m2": 8.41, "asymmetry": 0.08, "isotope": "91Zr", "quadrupole_coupling_size_MHz": 35.8, "highest_NQR_line_MHz": 10.7}, "Zr2": {"Vzz_1e21_V_per_m2": -3.15, "asymmetry": 0.64, "isotope": "91Zr", "quadrupole_coupling_size_MHz": 13.4, "highest_NQR_line_MHz": 3.77}, "Zr3": {"Vzz_1e21_V_per_m2": -4.71, "asymmetry": 0.17, "isotope": "91Zr", "quadrupole_coupling_size_MHz": 20.0, "highest_NQR_line_MHz": 5.98}, "Ge": {"Vzz_1e21_V_per_m2": 7.68, "asymmetry": 0.66, "Vzz_axis": "along c", "isotope": "73Ge", "quadrupole_coupling_size_MHz": 36.4, "highest_NQR_line_MHz": 5.84}, "P": {"Vzz_1e21_V_per_m2": -1.88, "asymmetry": 0.33}}}, "structure": {"cell": {"a": 3.738, "b": 12.006, "c": 12.41}, "sites": [["Zr", "4a", 0, 0, 0], ["Zr", "4c", 0, 0.4412, 0.25], ["Zr", "8f", 0, 0.2721, 0.6211], ["Ge", "4c", 0, 0.104, 0.25], ["P", "8f", 0, 0.3627, 0.0619]], "relaxed_in": "r²SCAN", "starting_structure": "a calculated one from the Alexandria database"}, "ground_state": {"method": "r²SCAN", "program": "dft", "energy_above_hull_meV_per_atom": 62, "magnetic_order": "none"}, "notes_on_the_results": {"notes": ["By Löwdin's projections, Ge's p orbital along the axis of Vzz holds 1.08 electrons, and the two across it 1.10 each on average. These counts move charge from anions to cations, so they compare only between sites with like neighbours, and to about 0.03 electron. In our tests an imbalance of under 0.2 electron followed the gradient poorly.", "At Zr1, Zr2, Zr3 and P, a coarser mesh of k-points may change the gradient by up to a quarter, or by 0.04 × 10²¹ V/m² where it is small."]}, "run_times": {"this_property": ["r²SCAN single point with electric field gradients, 2 runs (14 atoms): 10 s (324 k-points) and 19 s (768 k-points) on 16 vCPUs (AMD EPYC).", "r²SCAN single point (14 atoms, 324 k-points): 14 s on 16 vCPUs (AMD EPYC).", "Together these used 11 vCPU-minutes."]}}